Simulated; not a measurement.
{"formula": "V4SiC2P", "space_group": "P-6m2", "property": "optical response and colour of a metal", "method": {"name": "r²SCAN", "program": "dft", "known_error": "In our tests on 21 metals, its reflectance near 633 nm missed the measured one by 4 percentage points in the median, but by 19 to 28 in copper, TiN and AuAl₂, and in an earlier test by 38 in VN."}, "notes": ["The spectrum is that of independent particles, without local fields or spin–orbit coupling. The free electrons' damping isn't calculated, but taken as 0.1 eV. The transitions between bands are smeared by 0.1 eV, and their lifetimes, which would smooth peaks and dips, are left out.", "A reflectance is a flat surface's at normal incidence, and the colour is that of its mirror reflection in daylight. They and ε are means over polarisations. The film is free-standing and has that mean ε, and the sunlight is AM1.5G. The sphere is far smaller than the wavelength, and a value for a range is a mean over photon energy. The dip is the lowest clear local minimum from 390 to 750 nm, and its place is only rough.", "The lowest plasmon is taken as the first energy at which ε₁ rises through zero with an ε₂ under 2, or under 5 if that zero is sharp. The strongest peak of energy loss can lie far higher. Over 8 eV ε₁ often grazes zero, so the plasmon can be many eV wide, and another zero could have counted. Its energy hasn't been tested against measurement."], "structure": {"cell": {"a": 3.013, "c": 11.328}, "sites": [["V", "2g", 0, 0, 0.3545], ["V", "2h", "1/3", "2/3", 0.1628], ["Si", "1a", 0, 0, 0], ["C", "2i", "2/3", "1/3", 0.2563], ["P", "1d", "1/3", "2/3", 0.5]], "relaxed_in": "r²SCAN", "starting_structure": "a calculated one from the Open Quantum Materials Database"}, "values": {"unscreened_plasma_energy_of_free_electrons_eV": 4.07, "least_unscreened_plasma_energy_over_polarisations_eV": 3.83, "polarisation_of_plasmon_and_onset": "along c", "lowest_plasmon_eV": 19.39, "interband_onset_eV": null, "reflectance_percent": {"450 nm": 44, "550 nm": 50, "633 nm": 55, "650 nm": 56}, "permittivity_at_633_nm": {"ε1": -0.25, "ε2": 20}, "dip_in_reflectance": {"wavelength_nm": 410, "reflectance_percent": 42}, "interband_ε2": {"0.5 eV": 34, "0.75 eV": 24, "1 eV": 25, "1.25 eV": 38, "1.5 eV": 33, "2 eV": 19, "3 eV": 13, "5 eV": 13}, "plasmonic_quality_−ε1/ε2_at_633_nm": 0.01, "colour_CIELAB": {"L*": 76, "a*": 1, "b*": 7, "C*": 7}, "sunlight_absorbed_by_an_opaque_piece_percent": 45, "daylight_through_a_10_nm_film_percent": 26, "width_of_hyperbolic_range_eV": 0.0, "absorption_of_a_small_sphere_in_water_um2_per_um3": {"400 to 700 nm": 14, "700 to 1350 nm": 4.1}, "mean_interband_ε2_from_800_to_2500_nm": 30}, "ground_state": {"method": "r²SCAN", "program": "dft", "energy_above_hull_meV_per_atom": 32, "magnetic_order": "none"}, "notes_on_the_results": {"notes": ["The free electrons' plasma energy is 4.07 eV (3.8 across c and 4.5 along c). The plasmon is given for light polarised along c, where the crystal conducts best. That polarisation's ε₁ first rises through zero at 0.80 eV, but with an ε₂ of 32 that is too damped to count as a plasmon. The lowest zero that is sharp, or has little loss, is the plasmon at 19.39 eV.", "Up to 8 eV, the mean ε₂ of the transitions between bands has local peaks of 39 at 1.3 eV, 17 at 3.8 eV and 16 at 5.6 eV. For light polarised along c, the ε₂ of the transitions between bands is already over 1 at 0.3 eV, the lowest energy that is looked at, so no onset is given. A clear window, in which it stays under 1 just above the plasmon, is looked for only where the plasmon lies under 5 eV.", "At 633 nm, by axis, ε is 4.2 + 20i across c and −9.2 + 21i along c. Depending on the polarisation, it reflects 50% across c and 64% along c, a contrast of 14 points.", "The absorption of a small sphere of it in water has no strong, clear peak between 0.5 and 5 eV, but rises to 35 μm² per μm³ by 5 eV. The sphere's plasmon needs ε₁ near −3.5 and a small ε₂.", "From 1.42 eV to 2.70 eV, ε₁ is negative for one polarisation and positive for another, and that is the widest of several such stretches. But to count as hyperbolic it has to be larger in size than ε₂ in both, and no such range is 0.05 eV wide. Within that stretch it comes nearest at 2.25 eV, where ε is 5.0 + 17i across c and −4.7 + 16i along c."]}, "run_times": {"this_property": ["r²SCAN single point with independent-particle optics (8 atoms, 784 k-points, 88 bands, k·p interpolation between the k-points): 55 s on 4 vCPUs (AMD EPYC)."]}}